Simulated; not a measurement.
{"title": "On Co(0001) with an adatom, one Co atom takes 2 Me₂amd", "sort": "ligands on a metal's adatom", "process": "A model of a step in thermal atomic layer etching. Materials and reagents are varied systematically, so this pair needn't be a known or workable etch.", "surface": "Co(0001) with an adatom. The reacting atom is the added Co. It starts with 3 Co as neighbours.", "notation": "Each energy is that of its equation's right side less the left, so it's negative where energy is released. What isn't in square brackets is a gas. Me₂amd is N,N'-dimethylacetamidinate.", "series": [{"series": "On metals with an adatom, a metal atom takes 2 Me₂amd", "what_changes": "the surface", "here": "Co(0001) with an adatom"}, {"series": "On Co(0001) with an adatom, one Co atom takes 2 of an anionic ligand", "what_changes": "the ligand", "here": "Me₂amd"}, {"series": "On Co(0001) with an adatom, one Co atom takes one Me₂amd after another", "what_changes": "their number", "here": 2}], "method": {"slab": "The slab was cut from the crystal at r²SCAN+rVV10's lattice, with 3 atomic layers, of which the lowest is held at the bulk's places. One further atom sits where the crystal would go on. For this record DFT relaxed all but the 25 held atoms of the slab's 76 (Co₇₆), in a periodic cell of 12.32 by 12.32 Å at 60° (1.31 nm²) that is 25 Å high.", "dft": "Plane-wave PAW DFT in our DFT code, with a cutoff of 570 eV (around which the plane waves fade out), a 3×3 mesh of k-points centred on Γ, Gaussian smearing of 0.1 eV and a dipole correction. Each gas is one molecule in a box, at the same cutoff. Structures were converged on r²SCAN+rVV10's own forces, to 0.03 eV/Å unless a doubt says otherwise, by our optimiser, in which a learned potential only chooses the next point. Each energy is then a single point with a search for lower electronic states, magnetic ones included. That search keeps the metal's magnetic order.", "search": "Each changed surface was searched with the potential PET-MAD-S 1.6, learned from r²SCAN without spin, with D3(BJ) added, in 144 to 192 relaxations from random starts, short hot dynamics and ligands placed anew. The lowest forms were then annealed and ranked again by a second learned potential, for further starts. Only forms in which every ligand is whole and bonded to the reacting atom, and no other metal atom has moved by over 1.6 Å, were counted. Each ligand also had to be no more than 0.3 Å further from the adatom than from the terrace. Molecules' shapes and spins were searched with the learned potential OrbMol-v2. DFT relaxed the lowest one or few of each, and its own lowest is given. A lower form may exist.", "crystal": "The bulk crystal is Co in the space group P6_3/mmc, relaxed in r²SCAN+rVV10, with a 22×22×12 mesh of k-points."}, "known_errors": ["This sort of step hasn't been checked against measurements on surfaces.", "A search with twice the effort and another seed led DFT to a form of one of the changed surfaces over 0.1 eV lower in 11 of 46 repeated cases (by up to 1.33 eV). Those repeats were made without any deeper search. On halides, slabs with 1.5 to 2.1 times the atoms changed 12 cases' energies by 0.076 eV on average (2.1% of their mean size), and by at most 0.22. VASP, on the same structures and where it found the same total moments, changed 26 cases' energies by 0.035 eV on average (1.3% of their mean size), and by at most 0.18. A finer k-mesh changed 24 cases' energies by 0.007 eV on average (0.2% of their mean size), and by at most 0.08.", "Molecules and crystals passed our check of the changes between like cases, against measured or tabulated enthalpies, which include the vibrations that these energies lack. r²SCAN+rVV10's mean errors, with their shares of the enthalpies' mean size, were 0.17 eV (5%) for 19 sublimations of halides, 0.10 eV (9%) for 13 gaseous dimers and adducts, 0.31 eV (33%) for 9 gas reactions that each exchange two to four F for Cl (half of it from InF₃ alone) and 0.33 eV (35%) for 4 reactions that form gaseous acetylacetonates. In the first two groups its values mostly lie above the enthalpies. On r²SCAN+rVV10's structures the four shares were 4, 8, 50 and 52% in HSE06-D3(BJ); 11, 10, 39 and 46% in rev-vdW-DF2; 43, 42, 41 and 53% in RPBE; 4, 5, 35 and 24% in ωB97M-V.", "Energies are electronic ones, extrapolated to no smearing, with no zero-point, thermal or entropy terms and no spin–orbit coupling. They hold for this slab and coverage, and the slab's size wasn't varied for this case.", "These are differences between minima. No barrier was calculated, nor any decomposition of the ligands, and each gas is the one written molecule, though some would condense or form larger ones."], "values": [{"quantity": "energy to take up the last ligand from its acid", "definition": "[the surface with 1 Me₂amd on its Co atom] + H(Me₂amd) → [the surface with 2 Me₂amd on its Co atom] + 0.5 H₂", "eV": {"r²SCAN+rVV10": -1.82, "rev-vdW-DF2": -1.76, "RPBE": -0.24}}, {"quantity": "energy for the atom to leave with its ligands", "definition": "[the surface with 2 Me₂amd on its Co atom] → [the surface without its Co atom] + Co(Me₂amd)₂", "eV": {"r²SCAN+rVV10": 4.29, "rev-vdW-DF2": 3.71, "RPBE": 1.07}, "agreement": "The 2 methods with dispersion agree on the sign, and span 0.58 eV, or 14% of r²SCAN+rVV10's value. RPBE, without dispersion, has the same sign as r²SCAN+rVV10."}, {"quantity": "energy of the whole removal from this site", "definition": "[the starting surface] + 2 H(Me₂amd) → [the surface without its Co atom] + Co(Me₂amd)₂ + H₂", "eV": {"r²SCAN+rVV10": 0.67, "rev-vdW-DF2": 0.49, "RPBE": 0.75}, "agreement": "The 2 methods with dispersion agree on the sign, and span 0.18 eV, or 27% of r²SCAN+rVV10's value. RPBE, without dispersion, has the same sign as r²SCAN+rVV10."}, {"quantity": "energy of the whole removal from the bulk crystal", "definition": "[one Co atom's share of the bulk crystal] + 2 H(Me₂amd) → Co(Me₂amd)₂ + H₂", "eV": {"r²SCAN+rVV10": 1.53, "rev-vdW-DF2": 1.57, "RPBE": 1.6}, "agreement": "The 2 methods with dispersion agree on the sign, and span 0.04 eV, or 3% of r²SCAN+rVV10's value. RPBE, without dispersion, has the same sign as r²SCAN+rVV10."}], "notes": ["In the search for the surface with 1 Me₂amd on its Co atom, the learned potential met a form 0.51 eV below its own lowest, in which a ligand broke up or bonded to another atom than a metal's, and which DFT didn't calculate. That form was passed over, so the state may be metastable.", "In the search for the surface with 2 Me₂amd on its Co atom, the learned potential met a form 0.56 eV below its own lowest, in which a ligand broke up or bonded to another atom than a metal's, and which DFT didn't calculate. That form was passed over, so the state may be metastable.", "For Co(Me₂amd)₂, a form whose total moment is 2 μB larger lies only 0.02 eV higher in r²SCAN+rVV10. The other methods didn't calculate it."], "states": {"about": "All of these are r²SCAN+rVV10's, unless a key names another method. An atom's number is its place in the cell, and a bonded neighbour is any atom within about 1.3 times the sum of the covalent radii. Atoms' moments are Hirshfeld's. Where a molecule has no bound empty level, its LUMO is a state of its box. A d band's centre is taken from 10 eV below the Fermi level to 5 eV above. The dipole is the whole cell's, and is positive where its positive end is on top. Numbers differ from state to state. Positions are those of the reacting atom, its ligands and their bonded neighbours, or of the atoms around a vacancy, with the vacuum along +z.", "each": [{"state": "the starting surface", "formula": "Co₇₆", "bonded_neighbours_Å": {"Co76": "Co69 2.24, Co68 2.25, Co64 2.25"}, "bonds_that_tie_it_to_the_surface_Å": {"Co76": [2.24, 2.25, 2.25]}, "bader_charges_e": {"Co76": 0.11}, "moments_muB": {"cell": 134.24, "Co76": 2.3}, "work_function_eV": 4.73, "d_band_centres_from_the_fermi_level_eV": {"Co76": -2.08}, "cell's_moment_by_method_muB": {"r²SCAN+rVV10": 134.2, "rev-vdW-DF2": 128.9, "RPBE": 128.9}, "dipole_e_Å": 0.25, "positions_Å": "Co64 9.86 4.18 9.93; Co68 8.59 6.41 9.95; Co69 11.16 6.42 9.93; Co76 9.89 5.67 11.62"}, {"state": "the surface with 1 Me₂amd on its Co atom", "formula": "Co₇₆C₄H₉N₂", "other_starts_relaxed_by_dft_lie_higher_by_eV": [0.0, 0.25, 0.34], "bonded_neighbours_Å": {"Co76": "N81 2.03, Co68 2.20, Co64 2.22, Co69 2.43, Co63 2.65"}, "bonds_that_tie_it_to_the_surface_Å": {"Co76": [2.2, 2.22, 2.43, 2.65]}, "ligands'_bonds_to_metal_atoms_Å": ["Me₂amd: N77–Co73 1.99, N81–Co69 2.11, N81–Co76 2.03"], "rise_from_its_starting_place_Å": -0.03, "bader_charges_e": {"Co76": 0.3, "N77": -1.25, "N81": -1.23, "sum over the ligands": -0.5}, "moments_muB": {"cell": 133.8, "Co76": 2.16, "N77": 0.05, "N81": 0.05}, "work_function_eV": 3.72, "d_band_centres_from_the_fermi_level_eV": {"Co76": -2.05}, "dipole_e_Å": 0.98}, {"state": "the surface with 2 Me₂amd on its Co atom", "formula": "Co₇₆C₈H₁₈N₄", "other_starts_relaxed_by_dft_lie_higher_by_eV": [0.26, 0.41, 0.68], "bonded_neighbours_Å": {"Co76": "N92 1.97, N77 1.97, Co64 2.26, Co68 2.28, Co63 2.62, Co69 2.66"}, "bonds_that_tie_it_to_the_surface_Å": {"Co76": [2.26, 2.28, 2.62, 2.66]}, "ligands'_bonds_to_metal_atoms_Å": ["Me₂amd: N77–Co69 2.08, N77–Co76 1.97, N81–Co65 1.99", "Me₂amd: N92–Co63 2.11, N92–Co76 1.97, N96–Co59 1.98"], "rise_from_its_starting_place_Å": 0.09, "bader_charges_e": {"Co76": 0.56, "N77": -1.21, "N81": -1.25, "N92": -1.21, "N96": -1.25, "sum over the ligands": -1.09}, "moments_muB": {"cell": 132.88, "Co76": 1.89, "N77": 0.03, "N81": 0.06, "N92": 0.04, "N96": 0.06}, "work_function_eV": 2.97, "d_band_centres_from_the_fermi_level_eV": {"Co76": -1.85}, "cell's_moment_by_method_muB": {"r²SCAN+rVV10": 132.9, "rev-vdW-DF2": 128.5, "RPBE": 128.7}, "dipole_e_Å": 1.52, "positions_Å": "Co59 8.66 2.12 10.18; Co63 7.40 4.33 10.14; Co64 9.90 4.21 9.80; Co65 12.32 4.22 10.14; Co68 8.61 6.44 9.91; Co69 11.06 6.43 10.15; Co76 9.29 5.23 11.72; N77 10.94 6.19 12.21; C78 10.62 7.44 12.94; C79 11.83 5.34 12.81; C80 12.27 5.64 14.22; N81 12.32 4.33 12.13; C82 13.08 3.30 12.84; H83 9.83 7.95 12.40; H84 10.27 7.25 13.96; H85 11.49 8.11 12.97; H86 11.44 5.58 14.92; H87 12.65 6.66 14.26; H88 13.06 4.97 14.55; H89 13.05 2.39 12.25; H90 14.13 3.58 12.96; H91 12.65 3.07 13.82; N92 7.63 4.29 12.24; C93 6.71 5.19 12.95; C94 7.88 3.08 12.82; C95 7.31 2.81 14.18; N96 8.55 2.17 12.16; C97 9.03 0.99 12.87; H98 5.68 4.80 12.94; H99 7.01 5.37 13.98; H100 6.69 6.15 12.43; H101 7.74 3.47 14.94; H102 6.23 3.01 14.16; H103 7.46 1.78 14.49; H104 8.26 0.22 12.94; H105 9.86 0.56 12.31; H106 9.40 1.23 13.87"}, {"state": "H(Me₂amd)", "formula": "C₄H₁₀N₂", "other_starts_relaxed_by_dft_lie_higher_by_eV": [0.05], "bonded_neighbours_Å": {"H1": "N2 1.00"}, "bader_charges_e": {"H1": 0.39, "N6": -1.24}}, {"state": "H₂", "formula": "H₂", "bonded_neighbours_Å": {"H1": "H2 0.74"}, "bader_charges_e": {"H1": 0.0, "H2": 0.0}}, {"state": "the surface without its Co atom", "formula": "Co₇₅", "moments_muB": {"cell": 129.37}, "work_function_eV": 5.03, "dipole_e_Å": -0.01}, {"state": "Co(Me₂amd)₂", "formula": "CoC₈H₁₈N₄", "other_starts_relaxed_by_dft_lie_higher_by_eV": [0.0, 0.02], "bonded_neighbours_Å": {"Co1": "N2 1.89, N21 1.89, N17 1.92, N6 1.92, C19 2.34, C4 2.34"}, "bader_charges_e": {"Co1": 1.03, "N2": -1.27, "N6": -1.28, "N17": -1.28, "N21": -1.27}, "moments_muB": {"molecule": 1.0, "Co1": 0.96}, "homo_lumo_gap_eV": {"r²SCAN+rVV10": 1.96}, "positions_Å": "Co1 9.55 10.05 9.95; N2 8.54 11.61 10.31; C3 7.75 12.25 11.32; C4 8.41 11.86 9.01; C5 7.48 12.88 8.44; N6 9.20 11.03 8.35; C7 9.21 10.84 6.92; H8 8.05 11.88 12.30; H9 6.67 12.06 11.21; H10 7.90 13.34 11.33; H11 7.57 13.82 8.99; H12 7.67 13.07 7.39; H13 6.44 12.54 8.54; H14 8.97 11.76 6.38; H15 8.50 10.07 6.61; H16 10.20 10.53 6.60; N17 9.89 9.06 11.56; C18 9.88 9.25 12.98; C19 10.69 8.24 10.90; C20 11.62 7.22 11.47; N21 10.56 8.49 9.60; C22 11.36 7.85 8.59; H23 10.12 8.33 13.53; H24 10.59 10.02 13.30; H25 8.88 9.57 13.30; H26 12.65 7.56 11.37; H27 11.54 6.28 10.92; H28 11.42 7.03 12.53; H29 11.07 8.23 7.61; H30 12.43 8.03 8.71; H31 11.21 6.76 8.58"}]}, "run_times": ["r²SCAN+rVV10 relaxation in our DFT code, with the learned potential PET-OMat choosing the steps, 10 runs (75 to 106 atoms): 969 to 3,106 s each on 32 vCPUs (AMD EPYC, Intel Xeon).", "r²SCAN+rVV10 single point in our DFT code, with a search for lower electronic states, 10 runs (75 to 106 atoms): 567 to 1,963 s each on 32 vCPUs (AMD EPYC, Intel Xeon).", "rev-vdW-DF2 single point in our DFT code, with a search for lower electronic states, 4 runs (75 to 106 atoms): 178 to 313 s each on 32 vCPUs (AMD EPYC, Intel Xeon).", "RPBE single point in our DFT code, with a search for lower electronic states, 4 runs (75 to 106 atoms): 172 to 315 s each on 32 vCPUs (AMD EPYC, Intel Xeon).", "search for low forms with the learned potential PET-MAD and D3(BJ), 3 runs (75 to 106 atoms): 985 to 1,388 s each on 16 vCPUs (AMD EPYC, Intel Xeon).", "anneals by molecular dynamics, and relaxations with a learned potential, and not DFT, 3 runs (75 to 106 atoms): 81 to 165 s each on one shared H100.", "search for a molecule's low forms with the learned potential OrbMol-v2, 3 runs (2 to 31 atoms): 16 to 367 s each on 8 vCPUs (AMD EPYC).", "r²SCAN+rVV10 relaxation of a molecule in our DFT code, with the learned potential OrbMol-v2 choosing the steps, 6 runs (2 to 31 atoms): 10 to 902 s each on 16 vCPUs (AMD EPYC).", "r²SCAN+rVV10 single point of a molecule in our DFT code, with a search for lower electronic states, 3 runs (2 to 16 atoms): 37 to 47 s each on 8 vCPUs (AMD EPYC).", "rev-vdW-DF2 single point of a molecule in our DFT code, with a search for lower electronic states, 2 runs (2 to 16 atoms): 16 to 47 s each on 8 vCPUs (AMD EPYC).", "RPBE single point of a molecule in our DFT code, with a search for lower electronic states, 2 runs (2 to 16 atoms): 8 to 29 s each on 8 vCPUs (AMD EPYC).", "r²SCAN+rVV10 single point of a molecule in our DFT code, with a search for lower electronic states, 3 runs (31 atoms): 151 to 197 s each on 16 vCPUs (AMD EPYC).", "rev-vdW-DF2 single point of a molecule in our DFT code, with a search for lower electronic states (31 atoms): 47 s on 16 vCPUs (AMD EPYC).", "RPBE single point of a molecule in our DFT code, with a search for lower electronic states (31 atoms): 33 s on 16 vCPUs (AMD EPYC).", "r²SCAN+rVV10 single point of the bulk crystal in our DFT code, with a search for lower electronic states (2 atoms): 6 s on 16 vCPUs (AMD EPYC).", "rev-vdW-DF2 single point of the bulk crystal in our DFT code, with a search for lower electronic states (2 atoms): 6 s on 16 vCPUs (AMD EPYC).", "RPBE single point of the bulk crystal in our DFT code, with a search for lower electronic states (2 atoms): 4 s on 16 vCPUs (AMD EPYC)."]}